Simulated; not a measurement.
{"material": "amorphous SiO₂/largely crystalline HfO₂ with an oxide layer of 75% Ga and 25% Sc", "family": "dipole layers between amorphous silica and largely crystalline hafnia", "design": {"dopant": "Sc", "codopant": "Ga", "share": 75}, "added_cations_1e14_per_cm2": {"Ga": 5.44, "Sc": 1.81}, "method": "Learned potentials made this structure. NEP89 quenched the two films, and PET-MAD relaxed them, and then, with every mass set to 25 u, melted the middle of the stack at 5000 K, held it at 3200 K for 4.5 ps, cooled it to 1400 K in 9 ps and then to 100 K, and relaxed it. r²SCAN at 500 eV (PAW, Γ point, dipole correction) then relaxed it for up to 12 steps, towards 0.12 eV/Å. Atoms tagged 0 stayed where the potentials put them, and those tagged 2 moved as one body. The undoped stacks' and crystalline oxides' values were calculated beforehand in the DFT code, with the same PAW files. A threshold shift is the vacuum step of a blank, which is the same stack with a layer of HfO₂, less this stack's.", "check_against_measurements": "This method missed its check: for six elements, differences between mean shifts were 0.32 V off, where 0.25 was allowed and predicting no change gives 0.44. That supports a large change's direction, and not its size. The other quantities are unchecked. No measured shift was compared for Ga. Measured with Sc alone, in other stacks: −0.05 V for a whole film of its oxide, with fixed charge taken out (Adachi et al., ECS Transactions 11(4), 157, 2007).", "limits": "There is no silicon channel, gate metal or fixed charge, and the layer was put at the interface by hand. The potentials have no explicit long-range electrostatics. PET-MAD's energies favour large dipoles more than r²SCAN's do, so it probably exaggerates differences between layers. The slab's free faces can set its gap. The melt's height is fixed by an assumed volume for each oxide, which the added thickness mostly repeats.", "note": "This is one small glass. Its step scatters from glass to glass by 0.6 to 1.2 V, depending on the layer, so only the mean of many is a prediction. A state's shares are as the DFT code divides it among the atoms, and another division would give other shares.", "zero_of_the_shifts": "The blank only adds HfO₂ to HfO₂, which should shift nothing, yet its vacuum step lies 0.26 ± 0.05 V from that of the stack with no layer, for an unknown cause. So the zero of these shifts is unsure by about that much, and those from the blank were mostly more negative than the measured ones.", "threshold_shift_of_all_cells_V": {"mean": 0.043, "standard_error": 0.068, "cells": 127, "mean_from_the_stack_with_no_layer": 0.308}, "r2SCAN": {"vacuum_step_hafnia_less_silica_eV": -1.523, "slab_gap_eV": 3.766, "highest_filled_state_shares": {"O": 0.94, "Si": 0.0, "Hf": 0.05, "Ga": 0.01, "Sc": 0.0}, "lowest_empty_state_shares": {"O": 0.5, "Si": 0.01, "Hf": 0.21, "Ga": 0.16, "Sc": 0.12}, "threshold_shift_V": 0.517, "largest_force_left_eV_per_angstrom": 0.402, "dopants": {"Ga": {"effective_coordination_number": 4.1, "oxygen_bond_angstrom": 1.87, "share_of_its_oxygens_on_Si": 0.39, "share_of_its_oxygens_on_Hf": 0.65}, "Sc": {"effective_coordination_number": 5.25, "oxygen_bond_angstrom": 2.118, "share_of_its_oxygens_on_Si": 0.27, "share_of_its_oxygens_on_Hf": 0.82}}, "Si_O_Si_bridges": 42, "oxygens_on_one_Si": 13, "O_O_bonds": 0}, "structure_from_the_learned_potentials": {"cell_angstrom": [10.5, 10.5, 29.0], "elements": "O Si O Si O O O O O O Si O Si O O O O Si O Si O O O Si O O Si O O O O Si Si Si O O Si O Si O O O O O O O Si Si Si O Si O Si Si O Si O O O O Si O Si Si O O O O O O Si O O Hf O O Hf Hf Hf Hf O Hf O O Hf O Hf Hf Hf Hf O Hf O O O Hf O O Hf Hf O O O O O O O O O O O Hf Hf O O O O O Hf O Hf Hf O Hf Hf O O O Hf O O O O O O O Hf O O O O O O O Ga Ga Sc O O O Ga Sc O Ga O O Ga O O O O O O Ga", "tags": "01110011101001001010010001100110000011100011000111010000011110111111101121121222211212222111122112211222212212121121222121121112222112111112121111111111111111111111", "positions_angstrom": [[3.092, 1.121, 7.836], [1.934, 9.823, 11.252], [7.026, 7.029, 11.812], [7.116, 8.616, 11.357], [2.183, 6.984, 6.045], [3.866, 6.94, 8.086], [1.869, 2.397, 9.62], [9.814, 8.636, 9.499], [2.833, 0.232, 12.224], [9.058, 6.115, 8.754], [6.387, 9.64, 13.847], [5.565, 9.463, 7.678], [1.804, 0.98, 8.802], [0.236, 6.551, 10.903], [3.583, 2.873, 6.022], [0.832, 9.074, 6.684], [9.322, 3.194, 10.835], [8.568, 6.41, 7.244], [2.164, 10.195, 9.699], [7.041, 9.083, 8.239], [3.903, 4.361, 8.319], [0.234, 7.825, 13.2], [1.005, 6.893, 8.357], [4.42, 4.039, 6.805], [9.868, 6.897, 6.354], [6.427, 4.468, 11.162], [9.555, 9.87, 10.577], [9.535, 0.22, 5.675], [8.294, 2.97, 8.305], [1.4, 3.535, 11.775], [6.094, 9.47, 12.233], [8.001, 0.454, 6.208], [0.483, 0.132, 6.41], [3.167, 1.306, 6.231], [6.786, 10.088, 5.47], [8.024, 4.979, 6.621], [4.14, 8.098, 15.373], [5.019, 6.37, 10.231], [5.742, 2.993, 11.381], [7.524, 7.674, 7.486], [7.779, 2.079, 6.03], [0.487, 0.898, 7.857], [6.881, 8.831, 9.799], [9.817, 4.296, 13.308], [7.997, 10.326, 7.737], [5.934, 3.531, 7.012], [3.774, 6.914, 6.441], [8.345, 2.302, 9.859], [2.557, 3.509, 10.616], [7.493, 0.458, 13.917], [7.532, 3.424, 6.953], [5.172, 5.82, 13.003], [3.947, 5.738, 9.192], [5.308, 9.598, 6.081], [4.627, 8.132, 5.73], [0.841, 7.464, 6.833], [4.285, 0.281, 5.663], [8.96, 0.758, 9.979], [8.582, 9.19, 11.698], [2.886, 9.083, 14.844], [10.328, 3.241, 12.172], [4.343, 5.45, 5.977], [10.27, 7.031, 9.433], [5.853, 5.906, 11.526], [6.787, 2.144, 10.42], [2.092, 6.01, 12.874], [4.123, 3.03, 10.99], [2.756, 5.115, 10.2], [0.369, 10.152, 11.446], [1.712, 0.873, 5.599], [1.216, 7.085, 12.118], [1.832, 9.955, 17.779], [3.584, 3.143, 21.523], [0.985, 7.958, 18.217], [8.764, 4.977, 17.809], [8.784, 8.389, 23.478], [9.586, 8.171, 14.671], [10.081, 3.138, 23.106], [2.17, 8.391, 22.005], [4.833, 3.139, 23.107], [6.305, 10.139, 21.715], [6.278, 1.543, 17.957], [5.353, 3.408, 18.523], [8.834, 6.638, 21.52], [3.578, 2.723, 16.032], [8.784, 1.391, 23.477], [10.081, 6.638, 23.105], [10.082, 10.138, 23.106], [7.418, 1.389, 22.002], [6.708, 4.896, 17.672], [2.593, 3.483, 17.55], [3.228, 10.187, 19.38], [7.103, 10.132, 17.963], [8.833, 10.137, 21.52], [3.535, 8.392, 23.481], [8.796, 3.269, 19.305], [5.558, 2.138, 16.062], [3.535, 4.895, 23.482], [2.169, 4.892, 22.006], [8.776, 6.655, 19.193], [0.443, 8.237, 16.205], [0.726, 4.889, 23.528], [3.535, 1.392, 23.48], [8.785, 4.89, 23.478], [1.056, 6.641, 21.717], [9.707, 8.698, 18.952], [8.835, 3.139, 21.519], [5.978, 8.388, 23.526], [2.675, 4.899, 19.852], [6.306, 3.138, 21.717], [3.82, 6.548, 15.322], [4.832, 10.138, 23.107], [9.204, 4.453, 15.21], [7.816, 1.329, 19.754], [5.977, 1.388, 23.528], [6.707, 5.047, 15.686], [1.056, 3.139, 21.718], [1.056, 10.141, 21.718], [7.419, 4.889, 22.002], [7.692, 2.883, 17.644], [2.168, 1.39, 22.006], [3.611, 6.665, 19.378], [2.144, 8.364, 19.88], [7.418, 8.389, 22.003], [6.094, 8.332, 18.192], [0.384, 4.436, 16.128], [4.754, 8.659, 16.733], [3.584, 10.14, 21.522], [4.832, 6.638, 23.106], [6.305, 6.638, 21.715], [3.585, 6.642, 21.522], [2.394, 1.404, 19.951], [2.579, 1.141, 15.215], [0.727, 8.389, 23.53], [10.111, 10.329, 15.013], [4.405, 0.94, 18.381], [1.41, 10.059, 15.881], [7.65, 4.95, 19.891], [5.326, 6.25, 18.475], [0.727, 1.388, 23.53], [7.541, 7.052, 17.619], [5.977, 4.888, 23.528], [7.42, 8.327, 19.909], [0.213, 6.17, 18.76], [3.51, 0.166, 13.837], [6.511, 1.993, 14.45], [3.499, 3.079, 19.39], [8.292, 2.608, 14.942], [3.497, 3.86, 14.563], [2.535, 6.824, 17.764], [8.396, 9.949, 19.509], [6.671, 6.59, 14.416], [5.811, 2.636, 12.935], [0.951, 4.512, 17.872], [2.192, 8.244, 11.487], [5.332, 8.265, 14.266], [3.484, 5.51, 13.854], [0.144, 3.248, 18.931], [7.604, 8.586, 14.393], [10.279, 1.779, 12.874], [5.216, 0.237, 14.349], [4.61, 8.617, 19.492], [8.74, 6.38, 14.783], [9.19, 1.173, 14.123]]}, "structure_after_r2SCAN": {"cell_angstrom": [10.5, 10.5, 29.0], "elements": "O Si O Si O O O O O O Si O Si O O O O Si O Si O O O Si O O Si O O O O Si Si Si O O Si O Si O O O O O O O Si Si Si O Si O Si Si O Si O O O O Si O Si Si O O O O O O Si O O Hf O O Hf Hf Hf Hf O Hf O O Hf O Hf Hf Hf Hf O Hf O O O Hf O O Hf Hf O O O O O O O O O O O Hf Hf O O O O O Hf O Hf Hf O Hf Hf O O O Hf O O O O O O O Hf O O O O O O O Ga Ga Sc O O O Ga Sc O Ga O O Ga O O O O O O Ga", "tags": "01110011101001001010010001100110000011100011000111010000011110111111101121121222211212222111122112211222212212121121222121121112222112111112121111111111111111111111", "positions_angstrom": [[3.092, 1.121, 7.836], [1.867, 9.848, 11.233], [6.976, 7.044, 11.817], [7.061, 8.614, 11.351], [2.183, 6.984, 6.045], [3.866, 6.94, 8.086], [1.835, 2.392, 9.621], [9.771, 8.63, 9.53], [2.717, 0.33, 12.165], [9.058, 6.115, 8.754], [6.133, 9.727, 13.717], [5.565, 9.463, 7.678], [1.804, 0.98, 8.802], [0.224, 6.532, 10.884], [3.583, 2.873, 6.022], [0.832, 9.074, 6.684], [9.26, 3.222, 10.779], [8.568, 6.41, 7.244], [2.114, 10.173, 9.674], [7.041, 9.083, 8.239], [3.903, 4.361, 8.319], [0.137, 7.831, 13.142], [1.005, 6.893, 8.357], [4.42, 4.039, 6.805], [9.868, 6.897, 6.354], [6.368, 4.506, 11.135], [9.486, 9.868, 10.597], [9.535, 0.22, 5.675], [8.294, 2.97, 8.305], [1.304, 3.577, 11.745], [5.947, 9.455, 12.109], [8.001, 0.454, 6.208], [0.483, 0.132, 6.41], [3.167, 1.306, 6.231], [6.786, 10.088, 5.47], [8.024, 4.979, 6.621], [3.826, 8.242, 15.258], [4.978, 6.407, 10.238], [5.666, 3.037, 11.35], [7.524, 7.674, 7.486], [7.779, 2.079, 6.03], [0.487, 0.898, 7.857], [6.916, 8.818, 9.788], [9.622, 4.34, 13.225], [7.997, 10.326, 7.737], [5.934, 3.531, 7.012], [3.774, 6.914, 6.441], [8.284, 2.303, 9.85], [2.49, 3.536, 10.604], [7.252, 0.538, 13.748], [7.532, 3.424, 6.953], [5.071, 5.877, 12.989], [3.947, 5.738, 9.192], [5.308, 9.598, 6.081], [4.627, 8.132, 5.73], [0.841, 7.464, 6.833], [4.285, 0.281, 5.663], [8.867, 0.748, 10.01], [8.52, 9.194, 11.758], [2.532, 9.116, 14.679], [10.225, 3.291, 12.127], [4.343, 5.45, 5.977], [10.26, 7.033, 9.429], [5.802, 5.935, 11.534], [6.72, 2.177, 10.407], [2.029, 6.035, 12.866], [4.055, 3.059, 10.958], [2.721, 5.13, 10.172], [0.302, 10.172, 11.445], [1.712, 0.873, 5.599], [1.161, 7.112, 12.102], [1.33, 9.967, 17.687], [2.818, 3.138, 21.44], [0.343, 8.008, 18.085], [8.139, 4.982, 17.891], [8.019, 8.384, 23.394], [9.31, 8.27, 14.436], [9.316, 3.133, 23.022], [1.404, 8.386, 21.922], [4.068, 3.134, 23.024], [5.539, 10.134, 21.632], [5.706, 1.428, 17.868], [4.401, 3.531, 17.86], [8.068, 6.632, 21.437], [3.263, 2.857, 16.195], [8.019, 1.386, 23.394], [9.316, 6.633, 23.022], [9.317, 10.132, 23.023], [6.653, 1.383, 21.919], [6.09, 4.933, 17.521], [1.812, 3.298, 17.486], [2.585, 10.189, 19.339], [6.544, 10.087, 17.861], [8.068, 10.132, 21.437], [2.77, 8.386, 23.398], [8.108, 3.312, 19.291], [5.173, 1.921, 15.988], [2.769, 4.89, 23.398], [1.403, 4.886, 21.923], [8.122, 6.655, 19.136], [0.004, 8.304, 16.062], [-0.04, 4.884, 23.445], [2.769, 1.387, 23.397], [8.019, 4.885, 23.395], [0.291, 6.635, 21.634], [9.053, 8.713, 18.858], [8.07, 3.134, 21.436], [5.212, 8.383, 23.442], [1.921, 4.89, 19.694], [5.541, 3.133, 21.634], [3.767, 6.642, 15.319], [4.067, 10.133, 23.024], [8.805, 4.546, 15.031], [7.14, 1.312, 19.683], [5.212, 1.383, 23.445], [6.479, 5.022, 15.561], [0.29, 3.134, 21.635], [0.29, 10.136, 21.634], [6.654, 4.883, 21.919], [6.906, 2.97, 17.729], [1.403, 1.385, 21.923], [2.93, 6.668, 19.282], [1.457, 8.378, 19.798], [6.653, 8.384, 21.919], [5.452, 8.297, 18.134], [-0.181, 4.65, 16.166], [4.251, 8.918, 16.643], [2.818, 10.135, 21.439], [4.067, 6.633, 23.023], [5.54, 6.633, 21.632], [2.819, 6.636, 21.438], [1.634, 1.376, 19.859], [2.327, 1.19, 15.26], [-0.039, 8.384, 23.446], [9.846, 10.397, 14.841], [3.924, 1.068, 18.688], [1.089, 10.105, 15.761], [6.867, 4.966, 19.834], [4.667, 6.284, 18.385], [-0.039, 1.383, 23.446], [6.886, 7.035, 17.495], [5.212, 4.882, 23.444], [6.744, 8.327, 19.825], [-0.424, 6.249, 18.722], [3.218, 0.33, 13.842], [6.216, 1.991, 14.428], [2.744, 3.014, 19.279], [8.003, 2.628, 14.951], [3.355, 3.97, 14.7], [1.916, 6.878, 17.652], [7.758, 9.947, 19.432], [6.373, 6.739, 14.487], [5.696, 2.782, 12.918], [0.344, 4.532, 17.918], [2.141, 8.278, 11.496], [5.038, 8.413, 14.185], [3.399, 5.553, 13.865], [-0.544, 3.28, 18.924], [7.304, 8.702, 14.383], [10.135, 1.846, 12.858], [4.97, 0.339, 14.124], [3.939, 8.603, 19.401], [8.412, 6.493, 14.607], [8.922, 1.277, 14.013]]}, "run_times": ["melt and quench of 2 cells with the learned potential PET-MAD, 64 runs (164 atoms): 2,055 to 5,384 s each on 4 vCPUs (AMD EPYC, Intel Xeon).", "r²SCAN relaxation, 128 runs (164 atoms): 103 to 858 s each on 16 vCPUs (AMD EPYC, Intel Xeon).", "HSE06 single point, 4 runs (164 atoms): 388 to 704 s each on 16 vCPUs (AMD EPYC, Intel Xeon)."]}